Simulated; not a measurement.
{"subject": "A step of wet etching: the Ge–O bond of Ge(OH)₂F–OGe(OH)₃, attacked in water by HF with H₃O⁺, with 3 further water molecules", "context": "The cluster is a free molecule that stands for one site of GeO₂, with no lattice to hold it. The etchant is met in acidified HF. Clusters and etchants are crossed systematically, so this needn't be a workable etch, and one step's rate isn't a film's etch rate.", "cluster_smiles": "[OH][Ge]([OH])([OH])[O:2][Ge:1]([OH])([OH])[F]", "etchant_smiles": "[FH:3].[OH3+]", "numbered_atoms": "1 is the centre, 2 leaves it, and 3 or an atom like it attacks. Protons on N, O, S and halogens are free to move, so the names are of the starting forms.", "total_charge": 1, "method": {"search": "A learned potential (OrbMol-v2), with a correction for the solvent that we fitted to DFT, searched at random for the complexes, intermediates and saddles, with protons passing directly or by way of the other molecules. It kept only paths on which the named etchant breaks the named bond, though a water may bind the centre too, and which leave the cluster's other bonds whole. So an attack by another of the molecules, on another bond or on a capping group may be faster. Most of that search ran on a quicker network that we taught to copy the potential, which then refined the lowest. All structures are closed shells, so no path by way of radicals, or of the solid's own electrons and holes, was searched.", "structures_and_vibrations": "B3LYP-D4 in PySCF, in a C-PCM continuum of water with SMD's radii (but at least 2 Å for metals), then converged the lowest candidates, followed each saddle downhill to both its ends by relaxations in short steps, and gave the vibrations, by differences of its forces. Its basis is def2-SVP on H to F, and def2-TZVP on heavier atoms without the main groups' f functions, with diffuse functions on N, chalcogens and halogens. Every structure, vibration and energy here is from DFT or beyond. ", "energies": "Final energies are single points by PySCF, in the def2-TZVPD basis with density fitting, in SMD's continuum of water at 25 °C, with SMD18's radii for Br and I and at least 2 Å for each metal. Elements past Kr have def2's scalar-relativistic core potentials, and there is no other relativity, no spin–orbit coupling and no counterpoise correction. The second continuum is C-PCM, with 1.2 times the van der Waals radii (1.32 Å for H, and at least 2.4 Å for metals) and no surface tensions. The values in a vacuum are on the same structures. There most ions with two or more negative charges don't bind their last electrons, which only the basis holds in. CCSD(T) is a composite estimate of its basis limit in a vacuum, with ωB97M-V's solvation energy added: Hartree–Fock in quadruple zeta, MP2's correlation extrapolated from triple and quadruple zeta (both by PySCF), and Psi4's DLPNO-CCSD(T) less its local MP2 in triple zeta, with its normal cut-offs, but for a tight one on pairs and looser ones on triples. The bases are jun-cc-pV(n+d)Z for H, B to F and Al to Cl, cc-pwCVnZ for the d block, and aug-cc-pwCVnZ less its highest diffuse shell for the heavier p block, with core potentials from Cu on. The d block's outer cores and the heavier p block's d shells are correlated, and other cores are frozen. On 14 small reactions of ours, the local approximation was 0.014 eV (0.6% of their mean size) from canonical CCSD(T) on average, and at most 0.04 eV (3%), and bound every complex a little too weakly.", "charges_and_bond_orders": "Charges, Wiberg's bond orders (both in intrinsic atomic orbitals) and frontier levels are ωB97M-V's in SMD. Atoms are numbered by their lines in that point's own structure, and angles are in degrees.", "free_energies": "A free energy adds to each method's energy the zero-point and thermal terms of a rigid rotor and harmonic oscillator, with Grimme's free-rotor entropy for soft modes, at 1 mol/L. Each state is the lowest arrangement that was found for it, with no symmetry number or entropy of conformers, so values are for one bond. Changes of conformer and of hydrogen bonds, the moves of protons away from an intermediate's centre or within the reactants' and products' complexes, and a metal's uptake of water are all taken to be fast.", "barriers_and_rates": "The barrier is the largest rise in free energy along the path, from the separate reactants, their complex, or any intermediate that is reached before that rise's top. B3LYP-D4, with estimated thermal terms, judges which minima off the path are so reached. But where such a minimum seemed deep enough to raise the barrier, and its way in lay within about 30 kJ/mol of that top, ωB97M-V at 25 °C settles it for all methods. Every method's barrier is along the path that is lowest by ωB97M-V, which needn't be its own lowest. Rates are Eyring's, with no tunnelling or recrossing. The continuum is that of pure water at 25 °C at every temperature, which is a rough stand-in for a hot or concentrated bath, and its own entropy is counted in the energy. Bringing molecules together costs a gas's entropy here, so a barrier from the separate reactants probably grows too fast with temperature, by roughly 15 kJ/mol in 100 K, and these rates give no reliable activation energy."}, "known_errors": "These calculations missed their check against measurements, in every method. On 31 measured rates of molecules in water, ωB97M-V's barriers are 13 kJ/mol (17%) off on average, which is over a hundredfold in rate. It orders 49 of 53 clearly different pairs of molecules' rates rightly, but its differences are about as far off as the measured ones are large. Against 19 etch rates of Si, Ge and their compounds, each taken as one site's barrier, it's 27 kJ/mol (30%) off, and orders only 16 of 21 clear pairs rightly, so it doesn't predict selectivities. Its 22 activation energies are 30 kJ/mol (51%) too low on average. No molecule tested an oxidation, fluoride's attack on Si, or any bond of Si or Ge but Si–O, and nothing tested HfO₂, ZrO₂, a low-k film or any III–V compound but AlN. In our own tests, three new searches in place of the one, with an earlier and less thorough way of following them up, moved 102 barriers by 4 kJ/mol (6%) on average, 13 of them by over 10, and by at most 26. Converging and vibrating the structures again in a triple-zeta basis on every atom moved 21 smaller cases' barriers by 1.2 kJ/mol (1.4%) on average, and by at most 4. The forces leave out the grid's response. Adding it, on a finer grid, moved 34 structures' free energies by 0.3 kJ/mol on average (0.4% of a typical barrier), and by at most 3.", "separate_reactants": {"about": "The zero of every level is the cluster alone at 1 mol/L, and the etchant together with its waters at 1 mol/L, each in the continuum. That leaves out the coming together of HF and H₃O⁺ from a dilute bath, whose free energy is +21 kJ/mol by ωB97M-V at 1 mol/L, from three waters round each.", "cluster": {"centre": "Ge6", "centre's_charge": 1.86, "centre's_neighbours": [{"atoms": "Ge6–O5", "group": "O(Ge), which leaves", "length_ang": 1.763, "bond_order": 0.77, "charge": -0.94, "hydrogen_bonds_accepted": 0}, {"atoms": "Ge6–O7", "group": "OH", "length_ang": 1.755, "bond_order": 0.82, "charge": -0.85, "hydrogen_bonds_accepted": 0, "angle_from_the_leaving_atom": 114}, {"atoms": "Ge6–O8", "group": "OH", "length_ang": 1.757, "bond_order": 0.82, "charge": -0.86, "hydrogen_bonds_accepted": 0, "angle_from_the_leaving_atom": 113}, {"atoms": "Ge6–F9", "group": "F", "length_ang": 1.762, "bond_order": 0.62, "charge": -0.57, "hydrogen_bonds_accepted": 0, "angle_from_the_leaving_atom": 105}], "highest_filled_eV": -11.719, "lowest_empty_eV": 0.201}, "etchant_with_its_waters": {"molecules": "HF + H₃O⁺ + 3 H₂O", "highest_filled_eV": -12.274, "imaginary_modes_counted_as_real_per_cm": ["30i"]}}, "mechanism": "associative: the centre takes a new group, and the bond breaks afterwards", "lowest_path_found": [{"point": "the reactants' complex", "molecules": "Ge₂H₅O₆F + F⁻ + 2 H₃O⁺ + 2 H₂O", "free_energy_at_25_C_kJ_per_mol": {"ωB97M-V": 15.9, "PBE0-D3(BJ)": 8.0, "r²SCAN-D4": 6.9, "LC-ωPBE-D3(BJ)": 17.8, "ωB97M-V in C-PCM": 32.9}, "energy_without_thermal_terms_by_ωB97M-V_kJ_per_mol": -67.3, "centre": "Ge6", "centre's_charge": 1.86, "centre's_neighbours": [{"atoms": "Ge6–O5", "group": "O(Ge), which leaves", "length_ang": 1.755, "bond_order": 0.77, "charge": -0.92, "hydrogen_bonds_accepted": 0}, {"atoms": "Ge6–O7", "group": "OH", "length_ang": 1.77, "bond_order": 0.76, "charge": -0.82, "hydrogen_bonds_accepted": 1, "angle_from_the_leaving_atom": 110}, {"atoms": "Ge6–O8", "group": "OH", "length_ang": 1.75, "bond_order": 0.84, "charge": -0.87, "hydrogen_bonds_accepted": 0, "angle_from_the_leaving_atom": 115}, {"atoms": "Ge6–F9", "group": "F", "length_ang": 1.752, "bond_order": 0.64, "charge": -0.57, "hydrogen_bonds_accepted": 0, "angle_from_the_leaving_atom": 104}]}, {"point": "saddle 1", "what": "Between the two ends of its descents, Ge6–F10 forms.", "unstable_mode_per_cm": "78i", "that_mode_mostly_changes": ["Ge6–F10"], "free_energy_at_25_C_kJ_per_mol": {"ωB97M-V": 26.0, "PBE0-D3(BJ)": 26.6, "r²SCAN-D4": 20.9, "LC-ωPBE-D3(BJ)": 30.6, "ωB97M-V in C-PCM": 31.6}, "energy_without_thermal_terms_by_ωB97M-V_kJ_per_mol": -49.4, "centre": "Ge6", "centre's_charge": 1.85, "centre's_neighbours": [{"atoms": "Ge6–O5", "group": "O(Ge), which leaves", "length_ang": 1.751, "bond_order": 0.78, "charge": -0.92, "hydrogen_bonds_accepted": 0}, {"atoms": "Ge6–O7", "group": "OH", "length_ang": 1.759, "bond_order": 0.82, "charge": -0.85, "hydrogen_bonds_accepted": 0, "angle_from_the_leaving_atom": 121}, {"atoms": "Ge6–O8", "group": "OH", "length_ang": 1.775, "bond_order": 0.74, "charge": -0.81, "hydrogen_bonds_accepted": 1, "angle_from_the_leaving_atom": 108}, {"atoms": "Ge6–F9", "group": "F", "length_ang": 1.764, "bond_order": 0.61, "charge": -0.58, "hydrogen_bonds_accepted": 0, "angle_from_the_leaving_atom": 102}, {"atoms": "Ge6–F10", "group": "F", "length_ang": 2.677, "bond_order": 0.09, "charge": -0.63, "hydrogen_bonds_accepted": 2, "angle_from_the_leaving_atom": 83}]}, {"point": "intermediate 1", "what": "an adduct", "molecules": "Ge₂H₅O₆F₂⁻ + 2 H₃O⁺ + 2 H₂O", "free_energy_at_25_C_kJ_per_mol": {"ωB97M-V": 4.8, "PBE0-D3(BJ)": 8.1, "r²SCAN-D4": -1.6, "LC-ωPBE-D3(BJ)": 11.9, "ωB97M-V in C-PCM": 20.1}, "energy_without_thermal_terms_by_ωB97M-V_kJ_per_mol": -84.6, "centre": "Ge6", "centre's_charge": 1.82, "centre's_neighbours": [{"atoms": "Ge6–O5", "group": "O(Ge), which leaves", "length_ang": 1.796, "bond_order": 0.69, "charge": -0.93, "hydrogen_bonds_accepted": 0}, {"atoms": "Ge6–O7", "group": "OH", "length_ang": 1.786, "bond_order": 0.77, "charge": -0.87, "hydrogen_bonds_accepted": 0, "angle_from_the_leaving_atom": 119}, {"atoms": "Ge6–O8", "group": "OH", "length_ang": 1.819, "bond_order": 0.67, "charge": -0.81, "hydrogen_bonds_accepted": 1, "angle_from_the_leaving_atom": 117}, {"atoms": "Ge6–F9", "group": "F", "length_ang": 1.83, "bond_order": 0.51, "charge": -0.64, "hydrogen_bonds_accepted": 0, "angle_from_the_leaving_atom": 91}, {"atoms": "Ge6–F10", "group": "F", "length_ang": 1.882, "bond_order": 0.44, "charge": -0.61, "hydrogen_bonds_accepted": 1, "angle_from_the_leaving_atom": 92}]}, {"point": "saddle 2", "what": "Between the two ends of its descents, H23 moves from O13 to O5.", "unstable_mode_per_cm": "484i", "that_mode_mostly_changes": ["O13–H23", "O5–H23"], "free_energy_at_25_C_kJ_per_mol": {"ωB97M-V": 5.6, "PBE0-D3(BJ)": 6.6, "r²SCAN-D4": -2.7, "LC-ωPBE-D3(BJ)": 9.8, "ωB97M-V in C-PCM": 7.7}, "energy_without_thermal_terms_by_ωB97M-V_kJ_per_mol": -70.9, "centre": "Ge6", "centre's_charge": 1.84, "centre's_neighbours": [{"atoms": "Ge6–O5", "group": "OH(Ge), which leaves", "length_ang": 1.936, "bond_order": 0.47, "charge": -0.84, "hydrogen_bonds_accepted": 0}, {"atoms": "Ge6–O7", "group": "OH", "length_ang": 1.786, "bond_order": 0.74, "charge": -0.85, "hydrogen_bonds_accepted": 1, "angle_from_the_leaving_atom": 87}, {"atoms": "Ge6–O8", "group": "OH", "length_ang": 1.802, "bond_order": 0.7, "charge": -0.81, "hydrogen_bonds_accepted": 1, "angle_from_the_leaving_atom": 88}, {"atoms": "Ge6–F9", "group": "F", "length_ang": 1.824, "bond_order": 0.54, "charge": -0.62, "hydrogen_bonds_accepted": 0, "angle_from_the_leaving_atom": 178}, {"atoms": "Ge6–F10", "group": "F", "length_ang": 1.772, "bond_order": 0.6, "charge": -0.58, "hydrogen_bonds_accepted": 0, "angle_from_the_leaving_atom": 88}], "other_changing_bonds": [{"atoms": "O5–H23", "length_ang": 1.186, "bond_order": 0.43}, {"atoms": "O13–H23", "length_ang": 1.229, "bond_order": 0.4}]}, {"point": "intermediate 2", "what": "an adduct", "molecules": "Ge₂H₆O₆F₂ + H₃O⁺ + 3 H₂O", "free_energy_at_25_C_kJ_per_mol": {"ωB97M-V": 3.8, "PBE0-D3(BJ)": 7.6, "r²SCAN-D4": -0.4, "LC-ωPBE-D3(BJ)": 10.3, "ωB97M-V in C-PCM": 3.4}, "energy_without_thermal_terms_by_ωB97M-V_kJ_per_mol": -79.3, "centre": "Ge6", "centre's_charge": 1.85, "centre's_neighbours": [{"atoms": "Ge6–O5", "group": "OH(Ge), which leaves", "length_ang": 1.966, "bond_order": 0.43, "charge": -0.8, "hydrogen_bonds_accepted": 0}, {"atoms": "Ge6–O7", "group": "OH", "length_ang": 1.782, "bond_order": 0.75, "charge": -0.84, "hydrogen_bonds_accepted": 1, "angle_from_the_leaving_atom": 86}, {"atoms": "Ge6–O8", "group": "OH", "length_ang": 1.797, "bond_order": 0.71, "charge": -0.81, "hydrogen_bonds_accepted": 1, "angle_from_the_leaving_atom": 87}, {"atoms": "Ge6–F9", "group": "F", "length_ang": 1.817, "bond_order": 0.55, "charge": -0.61, "hydrogen_bonds_accepted": 0, "angle_from_the_leaving_atom": 179}, {"atoms": "Ge6–F10", "group": "F", "length_ang": 1.768, "bond_order": 0.61, "charge": -0.58, "hydrogen_bonds_accepted": 0, "angle_from_the_leaving_atom": 87}]}, {"point": "held point 1", "what": "No lower saddle was found for this part, in which Ge6–O5 breaks. In its place this is the structure relaxed with O5–Ge6 held apart, from which DFT falls to the bonded side when it's let go.", "force_left_on_that_bond_eV_per_ang": 0.08, "free_energy_at_25_C_kJ_per_mol": {"ωB97M-V": 24.3, "PBE0-D3(BJ)": 23.3, "r²SCAN-D4": 23.7, "LC-ωPBE-D3(BJ)": 28.8, "ωB97M-V in C-PCM": 29.0}, "energy_without_thermal_terms_by_ωB97M-V_kJ_per_mol": -49.8, "centre": "Ge6", "centre's_charge": 1.93, "centre's_neighbours": [{"atoms": "Ge6–O5", "group": "OH(Ge), which leaves", "length_ang": 3.457, "bond_order": 0, "charge": -0.87, "hydrogen_bonds_accepted": 0}, {"atoms": "Ge6–O7", "group": "OH", "length_ang": 1.729, "bond_order": 0.89, "charge": -0.85, "hydrogen_bonds_accepted": 0, "angle_from_the_leaving_atom": 81}, {"atoms": "Ge6–O8", "group": "OH", "length_ang": 1.76, "bond_order": 0.77, "charge": -0.81, "hydrogen_bonds_accepted": 1, "angle_from_the_leaving_atom": 72}, {"atoms": "Ge6–F9", "group": "F", "length_ang": 1.745, "bond_order": 0.65, "charge": -0.56, "hydrogen_bonds_accepted": 0, "angle_from_the_leaving_atom": 171}, {"atoms": "Ge6–F10", "group": "F", "length_ang": 1.748, "bond_order": 0.65, "charge": -0.56, "hydrogen_bonds_accepted": 0, "angle_from_the_leaving_atom": 69}]}, {"point": "the products' complex", "molecules": "GeH₄O₃F₂ + GeH₄O₄ + H₃O⁺ + 2 H₂O", "free_energy_at_25_C_kJ_per_mol": {"ωB97M-V": -4.5, "PBE0-D3(BJ)": -2.2, "r²SCAN-D4": -8.3, "LC-ωPBE-D3(BJ)": 1.9, "ωB97M-V in C-PCM": 4.1}, "energy_without_thermal_terms_by_ωB97M-V_kJ_per_mol": -89.4, "centre": "Ge6", "centre's_charge": 1.86, "centre's_neighbours": [{"atoms": "Ge6–O5", "group": "OH(Ge), which leaves", "length_ang": 4.105, "bond_order": 0, "charge": -0.87, "hydrogen_bonds_accepted": 0}, {"atoms": "Ge6–O7", "group": "OH", "length_ang": 1.798, "bond_order": 0.7, "charge": -0.81, "hydrogen_bonds_accepted": 1}, {"atoms": "Ge6–O8", "group": "OH₂", "length_ang": 1.95, "bond_order": 0.45, "charge": -0.69, "hydrogen_bonds_accepted": 0}, {"atoms": "Ge6–F9", "group": "F", "length_ang": 1.771, "bond_order": 0.61, "charge": -0.58, "hydrogen_bonds_accepted": 0}, {"atoms": "Ge6–F10", "group": "F", "length_ang": 1.821, "bond_order": 0.54, "charge": -0.62, "hydrogen_bonds_accepted": 0}, {"atoms": "Ge6–O11", "group": "OH", "length_ang": 1.786, "bond_order": 0.74, "charge": -0.83, "hydrogen_bonds_accepted": 1}]}], "barrier": {"at_25_C_kJ_per_mol": {"ωB97M-V": 26.0, "PBE0-D3(BJ)": 26.6, "r²SCAN-D4": 29.0, "LC-ωPBE-D3(BJ)": 30.6, "ωB97M-V in C-PCM": 32.9}, "range_over_the_methods_kJ_per_mol": 6.9, "that_range_as_percent_of_ωB97M-V's_barrier": 26, "by_ωB97M-V_it_runs": "from the separate reactants to saddle 1", "its_parts_by_ωB97M-V_kJ_per_mol": {"energy_in_a_vacuum": -43.6, "the_continuum": -5.8, "zero_point_energy": 14.3, "thermal_enthalpy": -2.7, "minus_T_times_entropy": 63.9}, "the_same_rise_by_the_structures'_B3LYP-D4_kJ_per_mol": 13.2}, "rates": [{"celsius": 25, "barrier_by_ωB97M-V_kJ_per_mol": 26.0, "log10_of_the_rate_per_second_with_1_mol_per_L_of_etchant_with_its_parts_together": {"ωB97M-V": 8.2, "PBE0-D3(BJ)": 8.1, "r²SCAN-D4": 7.7, "LC-ωPBE-D3(BJ)": 7.4, "ωB97M-V in C-PCM": 7.0}}, {"celsius": 80, "barrier_by_ωB97M-V_kJ_per_mol": 38.1, "log10_of_the_rate_per_second_with_1_mol_per_L_of_etchant_with_its_parts_together": {"ωB97M-V": 7.2, "PBE0-D3(BJ)": 7.2, "r²SCAN-D4": 7.7, "LC-ωPBE-D3(BJ)": 6.6, "ωB97M-V in C-PCM": 6.2}}], "other_minima": [{"point": "intermediate 3", "what": "an adduct", "molecules": "Ge₂H₆O₆F₂ + H₃O⁺ + 3 H₂O", "free_energy_at_25_C_kJ_per_mol": {"ωB97M-V": -0.7, "PBE0-D3(BJ)": 5.4, "r²SCAN-D4": -5.3, "LC-ωPBE-D3(BJ)": 6.9, "ωB97M-V in C-PCM": 13.0}, "energy_without_thermal_terms_by_ωB97M-V_kJ_per_mol": -83.5, "centre": "Ge6", "centre's_charge": 1.83, "centre's_neighbours": [{"atoms": "Ge6–O5", "group": "O(Ge), which leaves", "length_ang": 1.777, "bond_order": 0.72, "charge": -0.93, "hydrogen_bonds_accepted": 0}, {"atoms": "Ge6–O7", "group": "OH₂", "length_ang": 1.977, "bond_order": 0.43, "charge": -0.7, "hydrogen_bonds_accepted": 0, "angle_from_the_leaving_atom": 92}, {"atoms": "Ge6–O8", "group": "OH", "length_ang": 1.777, "bond_order": 0.78, "charge": -0.86, "hydrogen_bonds_accepted": 0, "angle_from_the_leaving_atom": 127}, {"atoms": "Ge6–F9", "group": "F", "length_ang": 1.846, "bond_order": 0.5, "charge": -0.6, "hydrogen_bonds_accepted": 1, "angle_from_the_leaving_atom": 92}, {"atoms": "Ge6–F10", "group": "F", "length_ang": 1.763, "bond_order": 0.62, "charge": -0.57, "hydrogen_bonds_accepted": 0, "angle_from_the_leaving_atom": 110}]}], "ways_into_side_wells": [{"from": "intermediate 1", "to": "an adduct", "point": "saddle 3", "what": "Between the two ends of its descents, Ge6–O11 forms.", "unstable_mode_per_cm": "76i", "that_mode_mostly_changes": ["Ge6–O11"], "free_energy_at_25_C_kJ_per_mol": {"ωB97M-V": 30.2, "PBE0-D3(BJ)": 40.1, "r²SCAN-D4": 25.6, "LC-ωPBE-D3(BJ)": 40.7, "ωB97M-V in C-PCM": 35.6}, "energy_without_thermal_terms_by_ωB97M-V_kJ_per_mol": -54.1, "centre": "Ge6", "centre's_charge": 1.79, "centre's_neighbours": [{"atoms": "Ge6–O5", "group": "O(Ge), which leaves", "length_ang": 1.907, "bond_order": 0.52, "charge": -0.91, "hydrogen_bonds_accepted": 1}, {"atoms": "Ge6–O7", "group": "OH", "length_ang": 1.806, "bond_order": 0.72, "charge": -0.88, "hydrogen_bonds_accepted": 0, "angle_from_the_leaving_atom": 92}, {"atoms": "Ge6–O8", "group": "OH", "length_ang": 1.836, "bond_order": 0.63, "charge": -0.8, "hydrogen_bonds_accepted": 1, "angle_from_the_leaving_atom": 88}, {"atoms": "Ge6–F9", "group": "F", "length_ang": 1.823, "bond_order": 0.53, "charge": -0.62, "hydrogen_bonds_accepted": 0, "angle_from_the_leaving_atom": 172}, {"atoms": "Ge6–F10", "group": "F", "length_ang": 1.813, "bond_order": 0.53, "charge": -0.59, "hydrogen_bonds_accepted": 1, "angle_from_the_leaving_atom": 94}, {"atoms": "Ge6–O11", "group": "OH₂", "length_ang": 2.472, "bond_order": 0.16, "charge": -0.69, "hydrogen_bonds_accepted": 1, "angle_from_the_leaving_atom": 87}]}, {"from": "an adduct", "to": "an adduct", "point": "saddle 4", "what": "Between the two ends of its descents, H23 moves from O13 to O5.", "unstable_mode_per_cm": "454i", "that_mode_mostly_changes": ["O5–H23", "O13–H23"], "free_energy_at_25_C_kJ_per_mol": {"ωB97M-V": 8.9, "PBE0-D3(BJ)": 20.0, "r²SCAN-D4": 1.4, "LC-ωPBE-D3(BJ)": 17.3, "ωB97M-V in C-PCM": 16.4}, "energy_without_thermal_terms_by_ωB97M-V_kJ_per_mol": -64.4, "centre": "Ge6", "centre's_charge": 1.78, "centre's_neighbours": [{"atoms": "Ge6–O5", "group": "O(Ge), which leaves", "length_ang": 1.948, "bond_order": 0.46, "charge": -0.84, "hydrogen_bonds_accepted": 1}, {"atoms": "Ge6–O7", "group": "OH", "length_ang": 1.818, "bond_order": 0.69, "charge": -0.89, "hydrogen_bonds_accepted": 0, "angle_from_the_leaving_atom": 92}, {"atoms": "Ge6–O8", "group": "OH", "length_ang": 1.862, "bond_order": 0.59, "charge": -0.8, "hydrogen_bonds_accepted": 1, "angle_from_the_leaving_atom": 87}, {"atoms": "Ge6–F9", "group": "F", "length_ang": 1.82, "bond_order": 0.54, "charge": -0.62, "hydrogen_bonds_accepted": 0, "angle_from_the_leaving_atom": 175}, {"atoms": "Ge6–F10", "group": "F", "length_ang": 1.834, "bond_order": 0.5, "charge": -0.6, "hydrogen_bonds_accepted": 1, "angle_from_the_leaving_atom": 89}, {"atoms": "Ge6–O11", "group": "OH₂", "length_ang": 2.093, "bond_order": 0.33, "charge": -0.67, "hydrogen_bonds_accepted": 0, "angle_from_the_leaving_atom": 86}], "other_changing_bonds": [{"atoms": "O5–H23", "length_ang": 1.21, "bond_order": 0.41}, {"atoms": "O13–H23", "length_ang": 1.203, "bond_order": 0.42}], "other_imaginary_modes_counted_as_real_per_cm": ["15i"]}, {"from": "an adduct", "to": "an adduct", "point": "saddle 5", "what": "Between the two ends of its descents, H23 moves from O5 to O13 and H26 moves from O14 to O8.", "unstable_mode_per_cm": "340i", "that_mode_mostly_changes": ["O14–H26", "O8–H26"], "free_energy_at_25_C_kJ_per_mol": {"ωB97M-V": 2.4, "PBE0-D3(BJ)": 15.4, "r²SCAN-D4": -2.8, "LC-ωPBE-D3(BJ)": 11.1, "ωB97M-V in C-PCM": 5.9}, "energy_without_thermal_terms_by_ωB97M-V_kJ_per_mol": -66.8, "centre": "Ge6", "centre's_charge": 1.79, "centre's_neighbours": [{"atoms": "Ge6–O5", "group": "OH(Ge), which leaves", "length_ang": 1.958, "bond_order": 0.44, "charge": -0.8, "hydrogen_bonds_accepted": 0}, {"atoms": "Ge6–O7", "group": "OH", "length_ang": 1.808, "bond_order": 0.71, "charge": -0.89, "hydrogen_bonds_accepted": 0, "angle_from_the_leaving_atom": 94}, {"atoms": "Ge6–O8", "group": "OH₂", "length_ang": 1.906, "bond_order": 0.52, "charge": -0.73, "hydrogen_bonds_accepted": 0, "angle_from_the_leaving_atom": 86}, {"atoms": "Ge6–F9", "group": "F", "length_ang": 1.805, "bond_order": 0.55, "charge": -0.61, "hydrogen_bonds_accepted": 0, "angle_from_the_leaving_atom": 173}, {"atoms": "Ge6–F10", "group": "F", "length_ang": 1.819, "bond_order": 0.52, "charge": -0.6, "hydrogen_bonds_accepted": 0, "angle_from_the_leaving_atom": 88}, {"atoms": "Ge6–O11", "group": "OH₂", "length_ang": 2.054, "bond_order": 0.36, "charge": -0.66, "hydrogen_bonds_accepted": 0, "angle_from_the_leaving_atom": 86}], "other_changing_bonds": [{"atoms": "O5–H23", "length_ang": 1.087, "bond_order": 0.55}, {"atoms": "O8–H26", "length_ang": 1.159, "bond_order": 0.46}, {"atoms": "O13–H23", "length_ang": 1.374, "bond_order": 0.28}, {"atoms": "O14–H26", "length_ang": 1.26, "bond_order": 0.37}]}, {"from": "an adduct", "to": "an adduct", "point": "saddle 6", "what": "Between the two ends of its descents, H26 moves from O13 to O7.", "unstable_mode_per_cm": "506i", "that_mode_mostly_changes": ["O7–H26", "O13–H26"], "free_energy_at_25_C_kJ_per_mol": {"ωB97M-V": -11.4, "PBE0-D3(BJ)": 0.0, "r²SCAN-D4": -16.8, "LC-ωPBE-D3(BJ)": -2.4, "ωB97M-V in C-PCM": -6.6}, "energy_without_thermal_terms_by_ωB97M-V_kJ_per_mol": -92.7, "centre": "Ge6", "centre's_charge": 1.8, "centre's_neighbours": [{"atoms": "Ge6–O5", "group": "O(Ge), which leaves", "length_ang": 1.821, "bond_order": 0.63, "charge": -0.94, "hydrogen_bonds_accepted": 0}, {"atoms": "Ge6–O7", "group": "OH", "length_ang": 1.884, "bond_order": 0.55, "charge": -0.75, "hydrogen_bonds_accepted": 1, "angle_from_the_leaving_atom": 91}, {"atoms": "Ge6–O8", "group": "OH₂", "length_ang": 2.02, "bond_order": 0.4, "charge": -0.68, "hydrogen_bonds_accepted": 0, "angle_from_the_leaving_atom": 93}, {"atoms": "Ge6–F9", "group": "F", "length_ang": 1.806, "bond_order": 0.55, "charge": -0.62, "hydrogen_bonds_accepted": 0, "angle_from_the_leaving_atom": 92}, {"atoms": "Ge6–F10", "group": "F", "length_ang": 1.809, "bond_order": 0.55, "charge": -0.61, "hydrogen_bonds_accepted": 0, "angle_from_the_leaving_atom": 176}, {"atoms": "Ge6–O11", "group": "OH₂", "length_ang": 1.982, "bond_order": 0.43, "charge": -0.68, "hydrogen_bonds_accepted": 0, "angle_from_the_leaving_atom": 89}], "other_changing_bonds": [{"atoms": "O7–H26", "length_ang": 1.233, "bond_order": 0.4}, {"atoms": "O13–H26", "length_ang": 1.187, "bond_order": 0.44}]}, {"from": "intermediate 1", "to": "intermediate 3", "point": "saddle 7", "what": "Between the two ends of its descents, H18 moves from O11 to O7.", "unstable_mode_per_cm": "397i", "that_mode_mostly_changes": ["O7–H18", "O11–H18"], "free_energy_at_25_C_kJ_per_mol": {"ωB97M-V": 15.2, "PBE0-D3(BJ)": 17.6, "r²SCAN-D4": 6.3, "LC-ωPBE-D3(BJ)": 18.0, "ωB97M-V in C-PCM": 21.5}, "energy_without_thermal_terms_by_ωB97M-V_kJ_per_mol": -50.7, "centre": "Ge6", "centre's_charge": 1.84, "centre's_neighbours": [{"atoms": "Ge6–O5", "group": "O(Ge), which leaves", "length_ang": 1.882, "bond_order": 0.54, "charge": -0.9, "hydrogen_bonds_accepted": 1}, {"atoms": "Ge6–O7", "group": "OH", "length_ang": 1.816, "bond_order": 0.65, "charge": -0.76, "hydrogen_bonds_accepted": 1, "angle_from_the_leaving_atom": 89}, {"atoms": "Ge6–O8", "group": "OH", "length_ang": 1.793, "bond_order": 0.73, "charge": -0.84, "hydrogen_bonds_accepted": 1, "angle_from_the_leaving_atom": 91}, {"atoms": "Ge6–F9", "group": "F", "length_ang": 1.778, "bond_order": 0.6, "charge": -0.59, "hydrogen_bonds_accepted": 0, "angle_from_the_leaving_atom": 89}, {"atoms": "Ge6–F10", "group": "F", "length_ang": 1.831, "bond_order": 0.53, "charge": -0.63, "hydrogen_bonds_accepted": 0, "angle_from_the_leaving_atom": 177}], "other_changing_bonds": [{"atoms": "O7–H18", "length_ang": 1.238, "bond_order": 0.38}, {"atoms": "O11–H18", "length_ang": 1.174, "bond_order": 0.45}]}, {"from": "intermediate 3", "to": "an adduct", "point": "saddle 8", "what": "Between the two ends of its descents, Ge6–O11 forms and H26 moves from O13 to O12.", "unstable_mode_per_cm": "82i", "that_mode_mostly_changes": ["Ge6–O11"], "free_energy_at_25_C_kJ_per_mol": {"ωB97M-V": 31.1, "PBE0-D3(BJ)": 42.3, "r²SCAN-D4": 29.2, "LC-ωPBE-D3(BJ)": 43.0, "ωB97M-V in C-PCM": 31.1}, "energy_without_thermal_terms_by_ωB97M-V_kJ_per_mol": -56.5, "centre": "Ge6", "centre's_charge": 1.83, "centre's_neighbours": [{"atoms": "Ge6–O5", "group": "O(Ge), which leaves", "length_ang": 1.777, "bond_order": 0.72, "charge": -0.93, "hydrogen_bonds_accepted": 0}, {"atoms": "Ge6–O7", "group": "OH", "length_ang": 1.812, "bond_order": 0.69, "charge": -0.83, "hydrogen_bonds_accepted": 1, "angle_from_the_leaving_atom": 93}, {"atoms": "Ge6–O8", "group": "OH₂", "length_ang": 2.015, "bond_order": 0.41, "charge": -0.67, "hydrogen_bonds_accepted": 0, "angle_from_the_leaving_atom": 88}, {"atoms": "Ge6–F9", "group": "F", "length_ang": 1.774, "bond_order": 0.59, "charge": -0.59, "hydrogen_bonds_accepted": 0, "angle_from_the_leaving_atom": 106}, {"atoms": "Ge6–F10", "group": "F", "length_ang": 1.789, "bond_order": 0.58, "charge": -0.59, "hydrogen_bonds_accepted": 0, "angle_from_the_leaving_atom": 148}, {"atoms": "Ge6–O11", "group": "OH₂", "length_ang": 2.898, "bond_order": 0.07, "charge": -0.71, "hydrogen_bonds_accepted": 1, "angle_from_the_leaving_atom": 75}], "other_changing_bonds": [{"atoms": "O12–H26", "length_ang": 1.451, "bond_order": 0.23}, {"atoms": "O13–H26", "length_ang": 1.055, "bond_order": 0.6}]}], "net_reaction": {"about": "That bond's reaction with the neutral reagent, between separate molecules in the continuum with no explicit water, each at 1 mol/L but for water, which is pure. Against eight measured equilibria, ωB97M-V's net reactions are 28 kJ/mol (109%) too favourable for the four in which HF replaces a borate's OH, and 6 (47%) off on average for the rest. Against the NBS tables (Wagman et al., J. Phys. Chem. Ref. Data 11, Suppl. 2, 1982), ωB97M-V in SMD hydrates a lone HF 14 kJ/mol (43%) too weakly, and a water 4 kJ/mol (16%) too strongly, which by itself makes the side with HF too high.", "smiles": "F + [OH][Ge]([OH])([OH])[O][Ge]([OH])([OH])[F] >> [OH][Ge]([OH])([F])[F] + [OH][Ge]([OH])([OH])[OH]", "free_energy_at_25_C_kJ_per_mol": {"ωB97M-V": -21.6, "PBE0-D3(BJ)": -20.6, "r²SCAN-D4": -24.5, "LC-ωPBE-D3(BJ)": -21.1, "CCSD(T)": -17.6, "ωB97M-V in C-PCM": -14.5}, "energy_without_thermal_terms_by_ωB97M-V_kJ_per_mol": -10.3}, "other_saddles_or_held_points": {"about": "These are the structures' own B3LYP-D4 energies, with no thermal terms, above the reactants' complex. None is on the paths above.", "list": [{"between": ["an adduct", "an adduct"], "is_a_saddle": true, "energy_kJ_per_mol": 20.1, "changing_bonds_ang": ["O–H 1.21", "O–H 1.20"]}, {"between": ["an adduct", "an adduct"], "is_a_saddle": true, "energy_kJ_per_mol": 33.3, "changing_bonds_ang": ["O–H 1.26", "O–H 1.16"]}, {"between": ["the products' complex", "an adduct"], "is_a_saddle": true, "energy_kJ_per_mol": 38.8, "changing_bonds_ang": ["O–Ge 2.89"]}, {"between": ["the products' complex", "an adduct"], "is_a_saddle": true, "energy_kJ_per_mol": 39.6, "changing_bonds_ang": ["O–Ge 3.06"]}, {"between": ["the reactants' complex", "intermediate 3"], "is_a_saddle": true, "energy_kJ_per_mol": 49.1, "changing_bonds_ang": ["Ge–F 2.38", "O–H 1.47", "F–H 1.10", "O–H 1.26", "O–H 1.05"]}]}, "starts_in_the_search": 9365, "series": ["Ge–OGe(OH)₃, with OH or F on the centre, in which what changes is the number of F groups on the centre", "M(OH)₂F–OM(OH)₃, in which what changes is the element M", "Ge(OH)₂F–OGe(OH)₃ with each etchant"], "structures_ang": {"the separate cluster": ["O -2.410 1.305 -0.679", "Ge -1.306 -0.068 -0.592", "O -0.067 -0.122 -1.870", "O -2.425 -1.432 -0.581", "O -0.328 -0.014 0.893", "Ge 1.420 -0.053 1.120", "O 2.001 1.114 2.296", "O 2.321 0.179 -0.370", "F 1.769 -1.657 1.758", "H -1.946 2.159 -0.701", "H -0.418 -0.167 -2.775", "H -1.972 -2.291 -0.551", "H 1.644 0.965 3.189", "H 1.718 0.082 -1.139"], "the reactants' complex": ["O 0.891 0.883 -1.770", "Ge -0.210 -0.286 -2.516", "O 0.437 -0.858 -4.051", "O -1.871 0.377 -2.607", "O -0.404 -1.757 -1.559", "Ge -0.356 -2.153 0.150", "O -1.454 -1.102 1.058", "O 1.244 -2.329 0.836", "F -1.041 -3.764 0.220", "F -0.292 2.404 0.092", "O -0.283 -0.173 3.301", "O 2.544 -0.033 0.204", "O -2.327 1.082 -0.080", "O 1.175 1.449 1.821", "H 0.431 1.500 -1.140", "H 0.671 -0.133 -4.655", "H -1.961 1.113 -3.238", "H -1.070 -0.816 1.932", "H 1.816 -1.542 0.630", "H 0.528 1.884 1.134", "H -0.854 0.269 3.951", "H 0.232 -0.826 3.805", "H -1.485 1.706 0.030", "H 3.502 0.068 0.082", "H 2.109 0.257 -0.637", "H -2.346 0.861 -1.058", "H -2.066 0.216 0.379", "H 0.638 0.840 2.420", "H 1.802 0.866 1.268"], "saddle 1": ["O -0.891 -1.656 1.066", "Ge -1.122 -2.101 -0.662", "O 0.223 -3.040 -1.304", "O -2.547 -3.100 -0.916", "O -1.268 -0.506 -1.417", "Ge -0.280 0.487 -2.467", "O 0.784 -0.242 -3.663", "O 0.336 1.848 -1.508", "F -1.482 1.216 -3.533", "F 1.725 -0.775 -1.219", "O -0.294 2.398 0.960", "O 1.931 1.737 2.195", "O 1.665 -0.707 1.143", "O -2.035 0.757 1.746", "H -1.046 -2.395 1.680", "H 1.001 -2.440 -1.366", "H -3.353 -2.730 -0.517", "H 1.526 -0.662 -3.189", "H 0.632 2.605 -2.043", "H -1.674 -0.148 1.584", "H 0.552 2.211 1.474", "H -0.091 2.191 -0.008", "H 1.744 -0.684 0.024", "H 1.927 1.762 3.167", "H 2.723 2.230 1.922", "H 1.790 0.204 1.534", "H 0.733 -0.998 1.324", "H -1.023 1.722 1.295", "H -2.186 0.816 2.702"], "intermediate 1": ["O 1.462 -0.417 -1.686", "Ge 0.266 0.909 -1.638", "O 0.450 1.670 -0.038", "O 0.746 1.997 -2.950", "O -1.408 0.463 -1.864", "Ge -2.558 -0.605 -0.988", "O -3.244 -2.024 -1.828", "O -2.923 -0.183 0.743", "F -3.973 0.407 -1.555", "F -1.157 -1.673 -0.327", "O 0.347 -1.613 1.830", "O 2.947 1.545 1.086", "O -0.867 0.707 1.959", "O 2.522 -0.984 0.601", "H 1.343 -1.059 -2.406", "H 1.386 1.733 0.281", "H 0.117 2.726 -3.080", "H -2.678 -2.800 -1.687", "H -3.702 0.396 0.791", "H -0.250 -1.826 1.069", "H 3.729 1.920 0.648", "H 1.723 -1.278 1.168", "H 0.292 -2.349 2.460", "H -0.364 -0.148 2.134", "H 2.984 1.859 2.005", "H -0.355 1.147 1.190", "H -1.753 0.393 1.534", "H 2.153 -0.872 -0.339", "H 2.766 -0.043 0.886"], "saddle 2": ["O -0.318 3.186 -1.238", "Ge -0.621 1.511 -0.784", "O -0.343 0.327 -2.086", "O -2.304 1.313 -0.283", "O 0.484 0.974 0.512", "Ge 2.419 1.055 0.507", "O 2.285 2.218 -0.843", "O 2.438 -0.737 0.321", "F 4.240 1.143 0.549", "F 2.329 1.630 2.181", "O -1.226 -2.452 0.608", "O -3.374 -1.249 -0.360", "O -0.468 -0.470 2.198", "O 0.616 -1.887 -1.081", "H 0.653 3.312 -1.250", "H -0.968 0.376 -2.829", "H -2.603 1.954 0.384", "H 3.157 2.493 -1.172", "H 3.344 -1.084 0.264", "H -1.379 -3.371 0.879", "H -2.095 -2.092 0.256", "H -0.110 -2.191 -0.421", "H 0.022 0.272 1.349", "H -4.166 -1.305 0.196", "H -3.082 -0.311 -0.303", "H 0.219 -0.723 2.837", "H -0.740 -1.306 1.717", "H 0.219 -1.107 -1.584", "H 1.371 -1.481 -0.524"], "intermediate 2": ["O -0.275 3.245 -1.148", "Ge -0.639 1.580 -0.715", "O -0.345 0.402 -2.027", "O -2.266 1.546 -0.078", "O 0.547 1.026 0.534", "Ge 2.511 1.084 0.480", "O 2.320 2.237 -0.865", "O 2.479 -0.705 0.312", "F 4.326 1.158 0.470", "F 2.449 1.671 2.147", "O -1.250 -2.380 0.633", "O -3.398 -0.934 -0.167", "O -0.397 -0.429 2.336", "O 0.595 -1.821 -1.052", "H 0.700 3.326 -1.204", "H -0.983 0.443 -2.759", "H -2.682 0.644 -0.111", "H 3.178 2.516 -1.226", "H 3.374 -1.078 0.240", "H -1.452 -3.308 0.831", "H -2.094 -1.958 0.324", "H -0.130 -2.116 -0.386", "H 0.151 0.422 1.306", "H -3.740 -1.142 -1.052", "H -4.167 -1.006 0.423", "H 0.304 -0.713 2.943", "H -0.690 -1.245 1.859", "H 0.208 -1.026 -1.542", "H 1.367 -1.438 -0.506"], "held point 1": ["O 0.203 1.508 -1.757", "Ge -1.087 1.732 -0.515", "O -2.473 0.692 -0.821", "O -1.748 3.369 -0.675", "O -0.233 1.428 0.993", "Ge 3.007 0.307 0.548", "O 2.714 0.956 -1.028", "O 2.009 -1.073 0.992", "F 4.688 -0.160 0.575", "F 2.938 1.507 1.817", "O 0.230 -2.271 -0.560", "O -2.032 -1.674 0.493", "O -1.408 -0.325 2.747", "O 0.329 -1.054 -2.771", "H 0.162 2.159 -2.479", "H -2.376 -0.200 -0.403", "H -1.073 4.059 -0.570", "H 1.763 1.179 -1.238", "H 2.269 -1.518 1.819", "H 0.258 -1.791 -1.486", "H -0.682 -2.078 -0.134", "H 0.923 -1.841 0.021", "H -0.703 0.831 1.626", "H -2.693 -2.378 0.585", "H -1.877 -1.301 1.399", "H -2.132 0.013 3.300", "H -0.774 -0.721 3.367", "H 0.240 -0.105 -2.515", "H -0.439 -1.249 -3.331"], "the products' complex": ["O 3.755 -2.115 -0.278", "Ge 2.129 -1.465 -0.517", "O 1.412 -0.719 0.928", "O 2.135 -0.154 -1.741", "O 1.162 -2.864 -0.947", "Ge -2.368 -0.832 -0.439", "O -1.854 0.757 -1.105", "O -1.200 -0.559 1.098", "F -3.704 -0.758 0.720", "F -3.538 -1.122 -1.804", "O -1.514 -2.377 -0.707", "O 1.211 1.995 1.248", "O 0.505 1.779 -1.209", "O -1.279 1.753 2.372", "H 4.426 -1.420 -0.175", "H 1.592 0.244 1.055", "H 2.395 -0.432 -2.636", "H -2.338 0.966 -1.922", "H -1.313 0.311 1.587", "H 1.790 2.711 1.553", "H 0.193 -2.675 -0.858", "H -1.925 -2.863 -1.442", "H -1.402 1.698 3.334", "H -0.207 -0.687 0.977", "H 0.379 2.044 1.778", "H -0.428 1.369 -1.163", "H 0.791 1.971 -0.244", "H -1.936 2.399 2.063", "H 1.131 1.047 -1.528"], "intermediate 3": ["O -1.446 0.207 0.873", "Ge 0.116 -0.371 1.509", "O 0.084 -2.089 1.951", "O 0.609 0.742 2.797", "O 1.423 -0.235 0.347", "Ge 1.441 0.198 -1.376", "O 0.478 -1.455 -1.876", "O 0.171 1.053 -2.279", "F 2.361 1.760 -1.032", "F 2.858 -0.488 -2.169", "O 1.067 3.026 1.057", "O 1.036 -3.457 -0.312", "O -2.130 -1.144 -1.377", "O -1.263 2.730 0.303", "H -1.764 -0.312 0.084", "H -0.694 -2.353 2.471", "H -0.038 0.828 3.517", "H -0.512 -1.357 -1.772", "H -0.237 2.913 0.627", "H 0.730 -2.261 -1.307", "H 1.633 2.637 0.353", "H -1.867 3.266 0.847", "H -2.621 -0.609 -2.022", "H 0.656 -3.150 0.541", "H 0.551 -4.266 -0.538", "H 1.113 2.395 1.806", "H -2.640 -1.965 -1.278", "H -1.442 1.748 0.511", "H 0.325 2.011 -2.255"], "saddle 3": ["O 2.130 -2.661 0.472", "Ge 2.014 -1.089 -0.327", "O 2.999 -1.092 -1.798", "O 2.582 0.101 0.884", "O 0.341 -0.629 -0.632", "Ge -0.339 0.613 -1.910", "O -0.904 -0.725 -2.983", "O -0.373 1.862 -0.565", "F -1.188 1.808 -2.993", "F 1.297 0.973 -2.604", "O -2.577 0.220 -0.936", "O -0.995 0.195 3.122", "O -1.489 -1.225 0.975", "O 0.687 1.671 1.688", "H 1.988 -3.407 -0.135", "H 2.690 -0.374 -2.386", "H 3.426 -0.105 1.319", "H -0.606 -1.572 -2.616", "H -0.750 2.707 -0.856", "H -2.176 -0.741 0.435", "H -3.168 -0.201 -1.583", "H -3.006 1.057 -0.693", "H -0.642 -1.057 0.386", "H -1.752 0.673 3.502", "H -0.600 -0.300 3.859", "H 0.213 1.776 0.755", "H -1.358 -0.711 1.836", "H 0.068 1.153 2.283", "H 1.488 1.081 1.503"], "saddle 4": ["O 1.620 -2.794 0.589", "Ge 1.773 -1.243 -0.236", "O 2.702 -1.425 -1.726", "O 2.505 -0.028 0.861", "O 0.091 -0.736 -0.522", "Ge -0.459 0.530 -1.897", "O -0.533 -0.768 -3.168", "O -0.691 1.770 -0.528", "F -1.087 1.748 -3.094", "F 1.301 0.968 -2.169", "O -2.420 -0.019 -1.412", "O -0.852 0.523 3.211", "O -1.484 -1.192 1.248", "O 0.727 1.787 1.504", "H 2.450 -3.089 0.999", "H 2.569 -0.634 -2.283", "H 3.373 0.292 0.559", "H -0.237 -1.616 -2.804", "H -0.868 2.653 -0.889", "H -2.367 -0.974 0.902", "H -2.909 -0.409 -2.158", "H -2.964 0.709 -1.065", "H -0.696 -0.960 0.369", "H -1.579 1.058 3.572", "H -0.425 0.110 3.981", "H 0.126 1.804 0.620", "H -1.311 -0.568 2.009", "H 0.165 1.357 2.217", "H 1.480 1.146 1.308"], "saddle 5": ["O 1.658 -2.721 0.622", "Ge 1.810 -1.214 -0.277", "O 2.617 -1.523 -1.814", "O 2.537 0.116 0.653", "O 0.109 -0.695 -0.540", "Ge -0.475 0.552 -1.931", "O -0.513 -0.720 -3.215", "O -0.740 1.796 -0.511", "F -1.114 1.804 -3.064", "F 1.269 1.028 -2.133", "O -2.385 -0.016 -1.431", "O -0.857 0.497 3.289", "O -1.451 -1.245 1.282", "O 0.644 1.853 1.472", "H 2.510 -3.073 0.929", "H 2.600 -0.729 -2.378", "H 3.396 -0.092 1.058", "H -0.172 -1.564 -2.883", "H -0.881 2.700 -0.837", "H -2.354 -1.068 0.974", "H -2.891 -0.390 -2.174", "H -2.934 0.678 -1.025", "H -0.587 -0.926 0.262", "H -1.596 0.994 3.678", "H -0.392 0.098 4.043", "H -0.064 1.819 0.431", "H -1.297 -0.627 2.043", "H 0.132 1.401 2.191", "H 1.421 1.267 1.285"], "saddle 6": ["O 1.019 1.111 -1.565", "Ge 1.610 -0.382 -0.770", "O 3.315 -0.244 -0.298", "O 1.181 -1.751 -1.822", "O 0.765 -0.693 0.715", "Ge -0.699 0.014 1.534", "O -1.752 -1.452 0.992", "O -1.236 1.068 -0.104", "F -0.246 -0.732 3.115", "F -2.117 0.830 2.308", "O 0.359 1.638 1.949", "O 2.938 1.453 1.979", "O -1.482 -2.202 -1.291", "O -2.858 -0.001 -1.971", "H 1.616 1.869 -1.442", "H 3.915 -0.003 -1.025", "H 1.464 -1.652 -2.747", "H -1.972 -1.479 -1.764", "H -1.910 0.649 -0.710", "H 1.377 1.529 1.995", "H 3.281 1.036 2.785", "H 0.066 2.135 2.732", "H -3.813 -0.070 -1.808", "H -0.468 1.299 -0.690", "H 3.239 0.878 1.243", "H -1.595 -1.867 -0.158", "H -2.698 -1.345 1.184", "H -2.771 0.476 -2.812", "H -0.529 -2.112 -1.554"], "saddle 7": ["O 1.728 1.320 -2.597", "Ge 1.746 0.201 -1.240", "O 1.029 -1.384 -1.684", "O 3.431 0.060 -0.733", "O 0.694 0.747 0.082", "Ge 0.702 0.285 1.906", "O -0.732 -0.791 1.623", "O 2.410 -0.250 1.796", "F 0.294 1.971 2.293", "F 0.643 -0.110 3.693", "O -1.287 -1.747 -0.521", "O -1.430 1.739 -0.763", "O -1.696 -2.279 3.577", "O -0.946 1.742 -3.293", "H 0.815 1.473 -2.936", "H 1.301 -1.725 -2.552", "H 3.421 -0.119 0.234", "H -1.031 -1.268 0.520", "H 2.732 -0.595 2.645", "H -1.869 -1.780 4.392", "H -1.967 -1.204 -0.956", "H -0.451 -1.662 -1.075", "H -0.531 1.336 -0.363", "H -1.309 1.778 -1.778", "H -1.531 2.653 -0.439", "H -1.074 -1.328 2.402", "H -2.557 -2.651 3.329", "H -1.383 1.028 -3.788", "H -1.155 2.560 -3.773"], "saddle 8": ["O 0.106 -0.955 -2.595", "Ge 1.131 -0.379 -1.254", "O 1.248 1.403 -1.285", "O 2.697 -1.184 -1.297", "O 0.202 -0.810 0.170", "Ge -0.325 -0.129 1.725", "O -1.996 -0.815 1.583", "O 1.395 0.920 1.761", "F 0.315 -1.210 2.978", "F -0.888 1.293 2.651", "O -1.276 1.755 -0.260", "O -3.253 -1.610 -0.634", "O -2.263 0.179 -2.075", "O 3.589 -0.429 1.241", "H 0.514 -0.871 -3.474", "H 1.572 1.750 -2.134", "H 3.175 -0.994 -0.454", "H -1.951 0.869 -1.390", "H 1.500 1.482 2.547", "H -0.396 1.988 -0.629", "H -2.828 -1.363 0.234", "H -1.699 2.588 -0.001", "H 4.397 0.109 1.286", "H 2.256 0.406 1.624", "H -4.210 -1.536 -0.494", "H -2.742 -0.576 -1.515", "H -2.586 -0.472 2.272", "H 3.740 -1.171 1.850", "H -1.425 -0.240 -2.429"]}, "run_times": ["search by a learned potential (OrbMol-v2) plus a model of solvation (29 atoms): 967 s on 32 vCPUs (AMD EPYC).", "convergence of saddles, with the descents to their ends, by B3LYP-D4 in C-PCM water, in PySCF, 14 runs (29 atoms): 400 to 2,018 s each on 16 vCPUs (AMD EPYC, Intel Xeon).", "relaxation of the lowest candidates by B3LYP-D4 in C-PCM water, in PySCF, 7 runs (29 atoms): 102 to 1,064 s each on 16 vCPUs (AMD EPYC).", "vibrations by B3LYP-D4 in C-PCM water, in PySCF, 15 runs (29 atoms): 645 to 1,706 s each on 32 vCPUs (AMD EPYC, Intel Xeon).", "def2-TZVPD single points in PySCF, in four functionals in SMD water, and in ωB97M-V also in C-PCM and a vacuum, 20 runs (29 atoms): 779 to 1,175 s each on 8 vCPUs (AMD EPYC, Intel Xeon).", "search by a learned potential (OrbMol-v2) plus a model of solvation, 4 runs (14 to 29 atoms): 119 to 1,032 s each on 16 vCPUs (AMD EPYC, Intel Xeon).", "relaxed scan of a bond by B3LYP-D4 in C-PCM water, in PySCF (29 atoms): 901 s on 16 vCPUs (AMD EPYC).", "relaxation of the lowest candidates by B3LYP-D4 in C-PCM water, in PySCF (14 atoms): 239 s on 8 vCPUs (AMD EPYC).", "vibrations by B3LYP-D4 in C-PCM water, in PySCF (14 atoms): 208 s on 16 vCPUs (AMD EPYC).", "relaxation of the lowest candidates by B3LYP-D4 in C-PCM water, in PySCF, 8 runs (2 to 15 atoms): 12 to 165 s each on 4 vCPUs (AMD EPYC, Intel Xeon).", "vibrations by B3LYP-D4 in C-PCM water, in PySCF, 4 runs (2 to 15 atoms): 7 to 311 s each on 4 vCPUs (AMD EPYC).", "search by a learned potential (OrbMol-v2) plus a model of solvation, 3 runs (2 to 9 atoms): 11 to 198 s each on 4 vCPUs (AMD EPYC, Intel Xeon).", "def2-TZVPD single points in PySCF, in four functionals in SMD water, and in ωB97M-V also in C-PCM and a vacuum, 5 runs (2 to 15 atoms): 11 to 388 s each on 4 vCPUs (AMD EPYC)."]}